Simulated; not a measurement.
{"formula": "C3H12BN", "space_group": "R3m", "property": "effective masses", "method": {"name": "r²SCAN+rVV10 without spin–orbit coupling or phonons, as the bare bands' conductivity masses, averaged over each edge's carriers at 300 K", "program": "The DFT code and BoltzTraP2 26.3.1"}, "notes": ["A carrier's mass is the harmonic mean over directions.", "The distance to the next band is the least at one k-point, among the states within 0.1 eV of the edge.", "Coordinates of k are in the reciprocal axes of the conventional cell.", "The remaining notes are on the crystal's structure and ground state.", "In a crystal of molecules, the gap in r²SCAN+rVV10 was typically 35 to 45% narrower than by G₀W₀ in our tests."], "caution": "Some of these results are doubtful; see the notes after them.", "values": {"electron_mass_mₑ": 1.4, "electron_masses_by_direction_mₑ": {"in the ab plane": 1.3, "along c": 1.6}, "electron_density_of_states_mass_mₑ": 1.8, "effective_density_of_conduction_states_at_300_K_per_cm3": 5.9e+19, "conduction_bottom_at": "Γ", "distance_to_the_next_conduction_band_eV": 1.18, "hole_mass_mₑ": 5.1, "hole_masses_by_direction_mₑ": {"in the ab plane": 11, "along c": 2.5}, "hole_density_of_states_mass_mₑ": 16, "effective_density_of_valence_states_at_300_K_per_cm3": 1.6e+21, "valence_top_at": "near k = (0.04, 0.56, 0.43)", "distance_to_the_next_valence_band_eV": 0.0}, "structure": {"cell": {"a": 8.803, "c": 5.783}, "sites": [["C", "9b", 0.0912, 0.9088, 0], ["H", "9b", 0.0903, 0.9097, 0.1888], ["H", "9b", 0.2569, 0.7431, 0.2375], ["H", "18c", 0.0233, 0.2489, 0.9364], ["B", "3a", 0, 0, 0.6322], ["N", "3a", 0, 0, 0.9106]], "relaxed_in": "r²SCAN+rVV10", "starting_structure": "a measured one from the Crystallography Open Database"}, "ground_state": {"method": "r²SCAN+rVV10", "program": "dft", "energy_above_hull_meV_per_atom": 211, "magnetic_order": "none"}, "notes_on_the_results": {"notes": ["The remaining notes are on the crystal's structure and ground state.", "Its volume ends 8% smaller than in the measured structure from which it began. The calculation leaves out thermal and zero-point expansion."], "on_the_method": {"known_error": "We have no test on crystals of molecules or on bands as narrow as its holes', whose masses depend strongly on the functional, and whose real carriers often hop as small polarons."}}, "run_times": {"this_property": ["r²SCAN+rVV10 single point with band energies, 2 runs (17 atoms, 80 k-points): 6 s (bands at 1 k-point) and 12 s (bands at 55 k-points) on 4 vCPUs (Intel Xeon).", "r²SCAN+rVV10 single point with band energies, 4 runs (17 atoms, 80 k-points): from 7 s (bands at 280 k-points) to 18 s (bands at 320 k-points) on 16 vCPUs (Intel Xeon), summing to 43 s.", "BoltzTraP2, band interpolation and Boltzmann transport (17 atoms, 3 bands, 513 irreducible k-points): 9 s on 4 vCPUs (AMD EPYC).", "Together these used 13 vCPU-minutes."]}}